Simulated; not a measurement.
{"formula": "La3Cr4AmO12", "space_group": "Pm", "property": "band gap", "method": {"name": "HSE06, without phonons or spin–orbit coupling", "program": "our DFT code", "known_error": "We have no test on such magnets, and in our tests on four magnetic dioxides of actinides HSE06 missed the measured gap by 0.3 eV on average."}, "notes": ["With americium this gap may depend on the code: in our one test, of its diiodide, VASP's was 0.4 eV narrower than our DFT code's.", "Excitations within a partly filled d shell can absorb light far below this gap.", "Spin–orbit coupling, which is left out, splits a partly filled f shell, and may change this gap markedly.", "Coordinates of k are in the reciprocal axes of the conventional cell.", "The remaining notes are on the crystal's structure and ground state.", "Nearly all the compounds of Am from which the hull is built are copies of like elements' compounds, so a missing competing phase is likelier than usual.", "A partly filled 5f shell has several states in r²SCAN, and a calculation can end in one that is up to 0.1 eV per atom above the lowest, with another gap and another ranking of the magnetic orders. In our tests against measurement, r²SCAN bound trivalent americium too weakly, by about 0.8 eV for each Am atom, and tetravalent by 0.4. So it can make americium divalent where it really isn't.", "The ground state's moments on americium are the spins alone, without the orbital moments that spin–orbit coupling brings. In trivalent americium, the usual kind, the orbital moment cancels the spin, so americium may really have no moment.", "r²SCAN puts the filled 5f levels of americium too high and the empty ones too low, so the real gap may be much wider than r²SCAN's, as it was by 1.5 to 2 eV in our tests of three dioxides.", "r²SCAN+U can choose the wrong magnetic order, or give one to a crystal that really has none."], "caution": "The crystal's structure or ground state is in some doubt; see the notes after the results.", "values": {"band_gap_eV": 3.07, "gap_type": "direct", "valence_top_at": "zone-boundary point k = (0.5, 0, −0.5)", "conduction_bottom_at": "zone-boundary point k = (0.5, 0, −0.5)", "least_direct_gap_eV": 3.07, "band_gap_with_spin_orbit_eV": null, "sizes_of_the_largest_moments_within_atomic_spheres_μB": {"Am": 5.46, "Cr": 2.41}}, "structure": {"cell": {"a": 5.484, "b": 7.778, "c": 5.494, "beta": 90.24}, "sites": [["La", "1a", 0, 0, 0], ["La", "1a", 0.4898, 0, 0.4985], ["La", "1b", 0.4991, 0.5, 0.5579], ["Cr", "2c", 0.4947, 0.2515, 0.0287], ["Cr", "2c", 0.995, 0.2514, 0.53], ["Am", "1b", 0.9909, 0.5, 0.0631], ["O", "1a", 0.5601, 0, 0.0399], ["O", "1a", 0.9287, 0, 0.54], ["O", "1b", 0.0598, 0.5, 0.5148], ["O", "1b", 0.4186, 0.5, 0.0161], ["O", "2c", 0.2074, 0.2188, 0.2419], ["O", "2c", 0.2826, 0.2142, 0.7417], ["O", "2c", 0.7094, 0.2861, 0.3145], ["O", "2c", 0.7852, 0.2888, 0.8201]], "relaxed_in": "r²SCAN+U (U = 1 eV on Cr)", "starting_structure": "a guess, made by putting other elements into another crystal's structure, with its cell estimated from like compounds, by learned potentials and a fit to DFT's volumes"}, "ground_state": {"method": "r²SCAN+U", "program": "our DFT code", "energy_above_hull_meV_per_atom": 4, "band_gap_eV": 0.64, "band_gap_with_spin_orbit_eV": 0.5, "magnetic_order": "ferrimagnetic", "kind_of_order_is_decided_in_this_method": false}, "notes_on_the_results": {"notes": ["Both edges belong to the majority spin.", "The conduction bands are as low at the zone-boundary point k = (0.5, 0.5, −0.5), to within 0.01 eV.", "HSE06 with spin–orbit coupling isn't set up here for magnets. The change that the coupling makes in r²SCAN+U would leave a gap of 2.93 eV, but what it does to this partly filled shell there needn't hold in HSE06.", "The remaining notes are on the crystal's structure and ground state.", "The magnetic order is undecided, since most of the net moment is that of Am spins, alone or in chains or layers, on which the other spins' couplings largely cancel, and no order was obtained that differs only in that these alternate."]}, "run_times": {"this_property": ["Our DFT code, HSE06 single point, 2 runs (20 atoms, 32 k-points, spin-polarised): 5.7 to 8.2 min each on 16 vCPUs (Intel Xeon).", "Our DFT code, PBEsol+U single point, 2 runs (20 atoms, 12 k-points, spin-polarised): 41 to 53 s each on 4 vCPUs (Intel Xeon).", "Our DFT code, PBEsol+U search for the lowest filling of the orbitals (20 atoms, 12 k-points, spin-polarised, light settings): 2.0 min on 4 vCPUs (Intel Xeon).", "Together these used 3.9 vCPU-hours."]}}